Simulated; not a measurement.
{"kind": "the pinning of a ferroelectric domain wall by a point defect", "material": "HfO₂", "phase": "the polar orthorhombic phase (Pca2₁), with its long axis a, its polar and spacer layers of oxygen stacked along b, and its polar axis c. Its non-polar parent is taken as the cubic fluorite", "condition": "on its own relaxed lattice", "wall": "180° wall on (110), with the tetragonal pattern reversed and the polar layers in register", "domains": "B is A under the operation (a,b,−c) about a cation's site of the cubic fluorite. The tetragonal pattern is the oxygen columns' alternating shift along a.", "route": "As the wall moves, the threefold oxygens pass through the cations' plane, into the next tetrahedron along c.", "defect": "La in place of Hf paired with a vacancy of O, with a charge of +1", "site": "at (0, 0, 0) and (0.25, −0.25, 0.25) of the non-polar parent's cell. The oxygen's site has 3 cation neighbours in A and 3 in B", "method": "Plane-wave PAW DFT at 0 K, with no applied field and no zero-point energy, in our DFT code, whose builds are named with the runs below. The main method is r²SCAN+rVV10, on whose forces the structures were relaxed. The periodic cell has 216 sites and two walls, and is 33 Å long. Its vectors are held at the clean cell's, midway through a step. The defect repeats every 8.8 Å along the wall, one to 73 Å², and every energy is for that area. A uniform background balances its charge, with no correction. Its images make a charged sheet, whose field can attract a wall that is more polarisable than a domain. One wall was put at 4 places, 3.6 Å apart. At each, the defect began on its own site, wherever the switching had carried that, and its diffusion wasn't searched. Deep in a domain the defect lies 10.0 Å or more from either wall. Each time DFT relaxed it, the learned potential PET-MAD then relaxed 11 shaken copies, and DFT tried the lowest other forms that it found, and those from the wall's other places, if any. PET-MAD also relaxed up to 24 starts each time with one nearby oxygen moved by about 1 Å. DFT tried up to three low forms from those, and any like forms from the other places, short of a hop, which lowered none of the structures. Switching carries one part of the defect along, and a wall that leaves it behind wasn't calculated. A wall's stated distance leaves out any slide or lean of under a fifth of a step. At its lowest place, the host's moves and any empty site count from a clean cell whose wall lies only about there, which can shift them by 0.1 Å or more. A climbing elastic band joins each place to the next. It began on the clean wall's path, and on another too where PET-MAD found a lower one from other orders of the moving rows. The values in r²SCAN, PBEsol, LDA and HSE06 are single points on the main method's structures, stretched to each one's own lattice, which tend to agree better than separate relaxations would. Our DFT code's energies are on a shifted 2×2×1 k-mesh, at a cutoff of 540 eV (510 in HSE06). Its search for lower electronic states was on for each of those points, which were closed shells, without spin.", "numerical_checks": "For 55 cases in AlN, GaN and ZnO, a cell of 1.5 or 2 times the area, with longer columns, changed 54 bindings by 0.012 eV on average (7% of their mean size, and 0.15 eV at most, though some under 0.04 eV rose by half or more), and one by 0.22 eV, or 46% (GaN's N vacancy with a charge of +3, which took another form in the wider cell). But the barrier through the defect, less the clean wall's, fell in 46 of the 47 that have one, on average by about 100% of its mean size, and in nine enough to change its sign. For three defects in PbTiO₃, at 2.25 times the area, those two changes were 27% and 87%. For six at HfO₂'s Pbca wall, at twice the area, they were 7% and 104%, and for a charged vacancy the second changed sign. At another of HfO₂'s (010) walls three bindings fell by 8 to 38%, most for a charged vacancy that had held the wall partway through a step. So barriers, and such bindings, hold only for the cell that is named. Other walls of fluorites, and the niobates, hadn't been compared so. In 16 cases VASP's bindings on the same structures differed by 4% on average. Three times as many shaken copies changed none of 15 defects in AlN, HfO₂ and PbTiO₃ by over 1 meV, but shakes can miss a lower form altogether. Only fluorites can have had such starts, and the method says if they did. ", "series": ["The 180° wall on (110), with the tetragonal pattern reversed and the polar layers in register, moving so that the threefold oxygens pass through the cations' plane, into the next tetrahedron along c, in HfO₂, on its own relaxed lattice, with a defect at (0, 0, 0) and (0.25, −0.25, 0.25) of the non-polar parent's cell, in a supercell of 216 sites, changing the defect", "The 180° wall on (110), with the tetragonal pattern reversed and the polar layers in register, moving so that the threefold oxygens pass through the cations' plane, into the next tetrahedron along c, with La in place of a cation paired with a vacancy of O, with a charge of +1, at (0, 0, 0) and (0.25, −0.25, 0.25) of the non-polar parent's cell, in a supercell of 216 sites, changing the crystal"], "lab_check": "No measured wall energy, barrier or binding energy was found for HfO₂ or ZrO₂, so these values are unchecked. Of the first twelve 180° walls calculated in Hf₀.₅Zr₀.₅O₂, the main method's lowest is the one that is locally Pbca, which is the one that has been imaged (PMC8814215). That is a weak test, since earlier calculations agree. A preprint's line scans find more La at two of HfO₂'s walls than in the domains (arXiv:2603.15041), and our mark, set beforehand, was that La paired with a vacancy binds by over 0.05 eV at more than half of the walls. It does so at four of the six that were calculated, one of them by only 0.07 eV, and the other two give no binding, since the vacancy hops. That too is weak, as it tests only a sign, and our rule for telling a hop was settled after those runs.", "doubts": ["Some of these results are doubtful; see the notes after them."], "frame": "The wall lies in the xy plane, with the domain A above it and B below, and a step moves it upwards, so that B grows. From the non-polar parent, A's cations are shifted against its anions towards +x, and B's towards −x, and at a 90° wall both towards +z as well. A row is a line of atoms along x.", "meanings": "The binding energy is how far the lowest of the wall's places lies below the defect deep in the domain that it prefers. It's about zero or negative for a defect that repels the wall. It's counted from the named site, and another may be far lower even in a domain. The highest climb is the largest rise from any place to a later one as the wall passes, where steps beyond those calculated are taken to have the clean barrier.", "binding_energy_eV": {"r²SCAN+rVV10": 1.121, "r²SCAN": 1.153, "PBEsol": 1.043, "LDA": 1.048, "HSE06": 1.21}, "energy_deep_in_B_less_that_deep_in_A_eV": {"r²SCAN+rVV10": -0.001, "r²SCAN": -0.001, "PBEsol": 0.0, "LDA": 0.0, "HSE06": -0.001}, "clean_wall's_barrier_eV": {"r²SCAN+rVV10": 0.264, "r²SCAN": 0.283, "PBEsol": 0.276, "LDA": 0.271, "HSE06": 0.308}, "highest_climb_to_pass_the_defect_upwards_and_downwards_eV": {"r²SCAN+rVV10": [1.385, 1.386], "r²SCAN": [1.436, 1.437], "PBEsol": [1.319, 1.319], "LDA": [1.319, 1.319], "HSE06": [1.518, 1.519]}, "agreement": "The methods agree on the sign of the defect's binding energy to the wall, and span 14% of the largest value. The methods agree on the sign of the highest climb to pass the defect, in the harder direction, less the clean wall's barrier, and span 14% of the largest value.", "as_the_wall_passes": {"states": ["defect deep in A", "wall 6.3 Å below the pair's middle", "top of band 1", "wall 0.3 Å above the pair's middle", "top of band 2", "wall 4.5 Å above the pair's middle", "defect deep in B"], "energies_eV": {"r²SCAN+rVV10": [0.0, -0.11, 0.104, -1.122, 0.252, 0.043, -0.001], "r²SCAN": [0.0, -0.114, 0.116, -1.154, 0.258, 0.024, -0.001], "PBEsol": [0.0, -0.1, 0.13, -1.044, 0.254, 0.028, 0.0], "LDA": [0.0, -0.097, 0.132, -1.048, 0.259, 0.043, 0.0], "HSE06": [0.0, -0.112, 0.139, -1.211, 0.281, 0.008, -0.001]}}, "in_r²SCAN+rVV10": {"clean_wall_energy_mJ_per_m2": 171, "single_domain": {"lattice_Å": {"a": 5.231, "b": 5.018, "c": 5.043}, "change_of_polarisation_as_the_wall_passes_by_Berry_phases_µC_per_cm2": 136.1}, "deep_in_A": {"La in place of Hf": {"distances_to_the_nearest_counter_ions_Å": [2.18, 2.25, 2.38, 2.39, 2.4, 2.43, 2.99, 3.28], "Bader_charge": 2.11}, "a vacancy of O": {"distances_of_the_nearest_counter_ions_from_the_empty_site_Å": [2.22, 2.32, 2.39, 3.32]}, "from_the_first_part_to_the_second_Å": [0.75, 1.98, 0.66], "furthest_move_of_a_host_atom": "O, by 0.30 Å"}, "deep_in_B": {"La in place of Hf": {"distances_to_the_nearest_counter_ions_Å": [2.18, 2.25, 2.38, 2.39, 2.4, 2.43, 2.99, 3.27], "Bader_charge": 2.11}, "a vacancy of O": {"distances_of_the_nearest_counter_ions_from_the_empty_site_Å": [2.2, 2.34, 2.39, 3.32]}, "from_the_first_part_to_the_second_Å": [-0.75, 1.96, 0.66], "furthest_move_of_a_host_atom": "O, by 0.30 Å"}, "at_the_lowest_of_the_wall's_places": {"La in place of Hf": {"distances_to_the_nearest_counter_ions_Å": [2.19, 2.3, 2.35, 2.39, 2.4, 2.47, 2.94, 2.94], "Bader_charge": 2.12}, "a vacancy of O": {"distances_of_the_nearest_counter_ions_from_the_empty_site_Å": [2.12, 2.2, 2.73, 2.94]}, "from_the_first_part_to_the_second_Å": [0.09, 1.95, 0.83], "furthest_move_of_a_host_atom": "O, by 0.59 Å"}}, "from_the_last_filled_level_to_the_first_empty_one_on_the_k-mesh_deep_in_A_deep_in_B_and_at_the_lowest_place_eV": {"about": "The charged sheet bends the bands across this cell, which can narrow these by 1 eV or more, and in a squat cell its images can widen them. So they're neither the crystal's gap nor a lone defect's level.", "r²SCAN+rVV10": [3.38, 3.41, 4.19], "HSE06": [4.46, 4.49, 5.25], "with_the_walls_and_no_defect": {"r²SCAN+rVV10": 4.99, "HSE06": 6.12}}, "structure_in_r²SCAN+rVV10": {"about": "The atoms within 3.9 Å of the first-named part of the defect at the lowest of the wall's places, in Å from it.", "atoms": ["La 0.000 0.000 0.000", "O -0.644 0.924 -1.880", "O -1.370 -1.850 -0.113", "O 1.309 -1.944 -0.192", "O -1.342 -0.010 1.972", "O 1.933 1.424 -0.045", "O 1.319 -0.197 2.080", "O -2.802 0.860 -0.205", "O 1.740 -0.255 -2.361", "O -0.684 -1.727 -2.854", "Hf 2.465 -1.851 1.618", "Hf -0.080 -3.533 0.051", "Hf -2.559 -1.901 1.622", "Hf 2.586 1.618 1.881", "Hf -2.681 1.604 1.778", "Hf 2.462 1.679 -2.018", "O 0.710 -2.959 1.967", "Hf -0.071 0.066 -3.654", "Hf -0.057 0.235 3.662", "Hf -2.566 1.654 -2.080", "Hf 2.442 -2.137 -1.931", "O -1.749 3.232 0.989", "Hf -2.557 -2.105 -1.921"]}, "notes_on_the_results": {"doubts": ["At 1 of its places the flat wall was no minimum, and all or part of it moved with no barrier.", "The clean barrier in this cell is 20% above that of the same wall in its narrowest cell, for equal areas."]}, "run_times": ["r²SCAN+rVV10 relaxation of the unit cell in our DFT code, with starts or steps proposed by the learned potential PET-MAD, and its Berry phases (12 atoms): 73 s on 8 vCPUs (AMD EPYC).", "r²SCAN+rVV10 relaxations and elastic bands of a clean wall in our DFT code, with starts or steps proposed by the learned potential PET-MAD (108 atoms): 3,180 s on 8 vCPUs (AMD EPYC).", "r²SCAN+rVV10 single points in our DFT code, with a search for lower electronic states, 3 runs (108 to 216 atoms): 333 to 2,715 s each on 16 vCPUs (AMD EPYC).", "r²SCAN+rVV10 relaxations and elastic bands of the clean wall in the defect's cell, in our DFT code, with starts or steps proposed by the learned potential PET-MAD (216 atoms): 3,524 s on 32 vCPUs (AMD EPYC).", "r²SCAN+rVV10 relaxations of the defect with the wall at one place, in our DFT code, with starts or steps proposed by the learned potential PET-MAD, 6 runs (215 atoms): 350 to 1,061 s each on 16 vCPUs (AMD EPYC, Intel Xeon).", "r²SCAN+rVV10 relaxations in our DFT code, where the defect's forms at the wall's places differed, from each other's (215 atoms): 9,717 s on 16 vCPUs (Intel Xeon).", "a search by the learned potential PET-MAD for forms of the defect with one anion moved far, and r²SCAN+rVV10 relaxations in our DFT code of any low ones, 6 runs (215 atoms): 308 to 918 s each on 16 vCPUs (AMD EPYC, AMD EPYC 9755, AMD EPYC 9R45).", "r²SCAN+rVV10 elastic bands of one step of the wall, in our DFT code, with starts or steps proposed by the learned potential PET-MAD, 2 runs (215 atoms): 3,561 to 4,752 s each on 16 vCPUs (AMD EPYC, Intel Xeon).", "r²SCAN relaxation of the unit cell in our DFT code, with starts or steps proposed by the learned potential PET-MAD, and its Berry phases (12 atoms): 61 s on 8 vCPUs (AMD EPYC).", "r²SCAN single points in our DFT code, with a search for lower electronic states, 2 runs (215 to 216 atoms): 2,145 to 2,566 s each on 16 vCPUs (Intel Xeon).", "PBEsol relaxation of the unit cell in our DFT code, with starts or steps proposed by the learned potential PET-MAD, and its Berry phases (12 atoms): 63 s on 8 vCPUs (AMD EPYC).", "PBEsol single points in our DFT code, with a search for lower electronic states, 2 runs (215 to 216 atoms): 855 to 1,295 s each on 16 vCPUs (AMD EPYC 9755, Intel Xeon).", "LDA relaxation of the unit cell in our DFT code, with starts or steps proposed by the learned potential PET-MAD, and its Berry phases (12 atoms): 55 s on 8 vCPUs (AMD EPYC).", "LDA single points in our DFT code, with a search for lower electronic states, 2 runs (215 to 216 atoms): 554 to 1,780 s each on 16 vCPUs (Intel Xeon).", "HSE06 relaxation of the unit cell in our DFT code, with starts or steps proposed by the learned potential PET-MAD (12 atoms): 63 s on 8 vCPUs (AMD EPYC).", "HSE06 single points in our DFT code, with a search for lower electronic states, 2 runs (215 to 216 atoms): 174 to 244 s each on one H100."]}